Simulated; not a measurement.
{"material": "GdB₂ on AlGaN₂(10-10)", "family": "contacts to nitride semiconductors", "design": {"semiconductor": "AlGaN2", "face": "(10-10)", "contact": "GdB2"}, "name": "GdB₂ on AlGaN₂(10-10)", "semiconductor": "AlGaN2", "semiconductor_face": "(10-10)", "contact": "GdB2", "contact_structure": "relaxed from COD 1510702", "contact_space_group": "P6/mmm", "spin": "none, so any magnetic order is left out", "terminating_element": null, "segregated_element": null, "method": "Periodic cells of alternating semiconductor and contact, each with two interfaces and its own orientation of the contact, which takes the strain. The learned potential PET-MAD chose each cell's endings and arrangement. Our DFT code then relaxed all but the semiconductor's middle in r²SCAN (PAW, 480 eV). A barrier joins r²SCAN's Fermi level to the bulk's HSE06 band edges through the electrostatic potential in that middle, with spin–orbit coupling in the valence edge. It is the named face's, and the interface energy is the mean of that face's and the opposite one's. The interface energy is against the bulk semiconductor and the strained contact, whose strain energy is the learned potential's, at the chemical potentials given, which are in the middle of any range that is left free, and against the pure element for any added atoms. That with no reservoir has each cell at the potentials that favour it least, of those that the two crystals allow with the difference between the two mixed elements held as given. A relaxation has settled once its forces are under 0.12 eV/Å and the next step promises under 0.03 eV, or once they are under 0.35 eV/Å and two steps have gained under 0.03 eV.", "check_against_measurements": {"summary": "This method failed its comparison with measurements on such contacts. Against published electron barriers of 13 contacts on GaN and AlN, it was 1.16 eV off (root mean square), though studies of n-type and p-type layers differ by more than that among themselves. Within one study, the difference between two contacts was 1.00 eV off, which is worse than the 0.42 eV of predicting none. AlGaN₂, BN, most compounds and interface energies are unchecked. That comparison came before the search was made to favour stoichiometric faces, and a rerun of most of its cases was still worse than predicting none. The calculated gaps of GaN and AlN are 3.15 and 5.61 eV, against a measured 3.43 (Liu et al., MRS Proceedings) and 6.02 (Physical Review B 82, 075208, 2010). So these values are this method's, and aren't known to be a real contact's.", "properties": {}}, "known_limit": "Where our DFT code holds a lanthanide's 4f shell in the core, it uses pslibrary's PAW files with an added f projector. That projector was set by agreement with VASP, so a repeat in VASP isn't wholly independent.", "notes": ["this face is nonpolar, but the ordered crystal's two sides differ, so the barrier is one side's, and is rough, as the potential's slope in the semiconductor's middle is followed in a straight line to the face", "the 4f electrons of Gd are held in the core, as for a trivalent atom", "every interface is clean and at 0 K; the search lets the outer 3 to 4 Å of each crystal mix, which for a reactive metal can take up most or all of the contact, as that may be only 11 Å thick", "the search is short and can miss the lowest arrangement, and the barriers have no image lowering or band bending", "the k-mesh is shifted to leave out the zone's centre, so states at a band's very edge aren't sampled; a negative barrier means that the Fermi level lies in the band, and its size is rough", "VASP supplied the band edges' small steps from the k-mesh to the true extrema, and the spin–orbit shift", "the learned potential was given Y in place of Gd", "the two mixed elements' chemical potentials differ as the energies of formation of AlN and GaN do, or as nearly as the contact allows", "in choosing the cells, any more or less N than a stoichiometric face has was priced at whichever end of the semiconductor's range of chemical potentials favours it least", "AlGaN₂ is an ordered crystal, which stands for the alloy with equal parts"], "electron_barrier_eV": 1.46, "hole_barrier_eV": 2.72, "hse06_band_gap_eV": 4.18, "interface_energy_J_per_m2": 0.94, "interface_energy_with_no_reservoir_J_per_m2": 1.49, "values_are": "means over the cells", "cells_without_a_result": 0, "barrier_standard_error_eV": 0.23, "barrier_standard_error_is": "from these cells' scatter", "chemical_potentials_against_the_elements_eV": {"Al": -2.6, "Ga": -0.65, "N": -0.65, "Gd": -0.86, "B": -0.43}, "cells": [{"contact_face": "(10-10)", "contact_strains_percent": [0.4, -2.3], "area_angstrom2": 64.1, "formula": "Al35B40Ga37Gd25N74", "electron_barrier_eV": 1.84, "hole_barrier_eV": 2.34, "interface_energy_J_per_m2": 0.98, "rough_electron_barrier_at_the_opposite_face_eV": 1.27, "k_mesh": [6, 2, 1], "largest_force_eV_per_angstrom": 0.075, "relaxation_settled": true, "thickest_mixed_layer_angstrom": 1.0, "contact_atoms": 65, "contact_atoms_over_3.6_angstrom_from_the_semiconductors": 42, "structure_from_the_learned_potential": {"lattice_angstrom": [[0.0, 5.098, 0.0], [-12.582, 0.0, 0.0], [-2.658, -0.971, 38.956]], "species": ["Gd", "Gd", "Gd", "Gd", "Gd", "B", "B", "B", "B", "B", "B", "B", "B", "B", "B", "Gd", "Gd", "Gd", "Gd", "N", "Gd", "N", "N", "N", "N", "Al", "Al", "Al", "N", "Ga", "Ga", "N", "N", "Ga", "Ga", "N", "N", "Al", "N", "N", "Al", "N", "Al", "Al", "N", "N", "N", "Ga", "N", "Ga", "Ga", "Ga", "Al", "N", "Al", "N", "Al", "N", "Al", "N", "Ga", "N", "Ga", "N", "Ga", "N", "Ga", "N", "Al", "N", "Al", "N", "Al", "N", "Al", "N", "Ga", "N", "Ga", "N", "Ga", "N", "Ga", "N", "Al", "N", "Al", "N", "Al", "N", "Al", "N", "Ga", "N", "Ga", "N", "Ga", "N", "Ga", "N", "Al", "N", "Al", "N", "Al", "N", "Al", "N", "Ga", "N", "Ga", "N", "Ga", "N", "Ga", "N", "Al", "N", "Al", "N", "Al", "N", "Al", "N", "Ga", "N", "Ga", "N", "Ga", "N", "Ga", "N", "Al", "Al", "N", "Al", "Al", "N", "N", "N", "N", "Ga", "N", "Ga", "N", "Ga", "N", "Ga", "Al", "Al", "N", "N", "Al", "N", "Al", "N", "N", "Ga", "Ga", "N", "N", "Ga", "N", "Ga", "Gd", "Gd", "N", "Gd", "Ga", "Gd", "Gd", "B", "B", "B", "B", "B", "B", "B", "B", "B", "B", "Gd", "Gd", "Gd", "Gd", "Gd", "B", "B", "B", "B", "B", "B", "B", "B", "B", "B", "Gd", "Gd", "Gd", "Gd", "Gd", "B", "B", "B", "B", "B", "B", "B", "B", "B", "B"], "cartesian_positions_angstrom": [[-3.679, 2.217, -16.377], [-1.149, 4.278, -16.377], [-8.689, 3.176, -16.375], [-11.205, 1.081, -16.345], [-6.18, 0.172, -16.332], [-3.689, 4.739, -15.439], [-1.16, 1.714, -15.441], [-8.709, 0.645, -15.393], [-6.202, 2.719, -15.389], [-11.209, 3.662, -15.398], [-12.472, 2.666, -14.831], [-4.909, 3.745, -14.653], [-9.907, 4.677, -14.586], [-7.472, 1.65, -14.57], [-2.513, 0.653, -14.502], [-7.458, 4.1, -13.438], [-10.091, 2.243, -13.432], [-2.187, 3.123, -13.396], [-5.003, 1.545, -13.248], [-2.518, 0.601, -13.007], [-0.122, 0.301, -11.995], [-0.076, 2.967, -11.673], [-6.28, 3.133, -11.436], [-9.396, 3.121, -11.426], [-3.168, 3.234, -11.338], [-3.075, 5.116, -11.277], [-9.467, 4.951, -11.223], [-6.235, 4.939, -11.028], [-10.966, 0.602, -10.491], [-11.098, 2.572, -10.509], [-7.849, 2.455, -10.493], [-4.681, 0.622, -10.45], [-7.865, 0.498, -10.452], [-1.565, 2.552, -10.418], [-4.694, 2.599, -10.4], [-1.615, 0.607, -10.328], [-11.026, 3.214, -8.703], [-11.031, 5.112, -8.654], [-7.864, 3.166, -8.681], [-1.562, 3.221, -8.622], [-1.555, 5.108, -8.581], [-4.725, 3.225, -8.608], [-7.886, 5.055, -8.573], [-4.68, 5.112, -8.553], [-6.294, 0.569, -7.736], [-9.453, 0.565, -7.736], [-12.563, 0.589, -7.712], [-9.454, 2.533, -7.748], [-3.136, 0.592, -7.686], [-12.575, 2.549, -7.714], [-6.306, 2.538, -7.708], [-3.127, 2.551, -7.699], [-6.29, 0.004, -5.882], [-6.294, 3.21, -5.916], [-3.142, 0.008, -5.87], [-3.146, 3.216, -5.905], [-12.575, 0.01, -5.888], [-12.578, 3.214, -5.916], [-9.444, 0.004, -5.894], [-9.438, 3.204, -5.94], [-7.864, 2.55, -4.994], [-7.864, 0.584, -4.994], [-4.718, 2.55, -4.994], [-4.718, 0.584, -4.994], [-1.573, 2.55, -4.994], [-1.573, 0.584, -4.994], [-11.009, 2.55, -4.994], [-11.009, 0.584, -4.994], [-4.718, 0.012, -3.178], [-4.718, 3.217, -3.178], [-1.573, 0.012, -3.178], [-1.573, 3.217, -3.178], [-11.009, 0.012, -3.178], [-11.009, 3.217, -3.178], [-7.864, 0.012, -3.178], [-7.864, 3.217, -3.178], [-6.291, 2.55, -2.27], [-6.291, 0.584, -2.27], [-3.145, 2.55, -2.27], [-3.145, 0.584, -2.27], [-12.582, 2.55, -2.27], [-12.582, 0.584, -2.27], [-9.436, 2.55, -2.27], [-9.436, 0.584, -2.27], [-3.145, 0.012, -0.454], [-3.145, 3.217, -0.454], [-12.582, 0.012, -0.454], [-12.582, 3.217, -0.454], [-9.436, 0.012, -0.454], [-9.436, 3.217, -0.454], [-6.291, 0.012, -0.454], [-6.291, 3.217, -0.454], [-4.718, 2.55, 0.454], [-4.718, 0.584, 0.454], [-1.573, 2.55, 0.454], [-1.573, 0.584, 0.454], [-11.009, 2.55, 0.454], [-11.009, 0.584, 0.454], [-7.864, 2.55, 0.454], [-7.864, 0.584, 0.454], [-1.573, 0.012, 2.27], [-1.573, 3.217, 2.27], [-11.009, 0.012, 2.27], [-11.009, 3.217, 2.27], [-7.864, 0.012, 2.27], [-7.864, 3.217, 2.27], [-4.718, 0.012, 2.27], [-4.718, 3.217, 2.27], [-3.145, 2.55, 3.178], [-3.145, 0.584, 3.178], [-12.582, 2.55, 3.178], [-12.582, 0.584, 3.178], [-9.436, 2.55, 3.178], [-9.436, 0.584, 3.178], [-6.291, 2.55, 3.178], [-6.291, 0.584, 3.178], [-12.582, 0.012, 4.994], [-12.582, 3.217, 4.994], [-9.436, 0.012, 4.994], [-9.436, 3.217, 4.994], [-6.291, 0.012, 4.994], [-6.291, 3.217, 4.994], [-3.145, 0.012, 4.994], [-3.145, 3.217, 4.994], [-1.57, 2.546, 5.863], [-1.57, 0.593, 5.87], [-11.0, 2.552, 5.908], [-11.006, 0.584, 5.921], [-7.867, 2.554, 5.918], [-7.868, 0.583, 5.933], [-4.725, 2.553, 5.89], [-4.724, 0.591, 5.895], [-1.556, 5.11, 7.648], [-4.744, 5.118, 7.692], [-1.556, 3.224, 7.673], [-10.991, 5.107, 7.733], [-7.876, 5.111, 7.756], [-4.739, 3.224, 7.725], [-10.982, 3.208, 7.755], [-7.878, 3.212, 7.767], [-3.131, 0.611, 8.516], [-3.13, 2.563, 8.535], [-0.015, 0.582, 8.591], [-12.585, 2.538, 8.578], [-6.292, 0.584, 8.652], [-6.299, 2.545, 8.647], [-9.446, 0.57, 8.71], [-9.43, 2.537, 8.699], [-3.102, 5.139, 10.265], [-0.045, 5.09, 10.375], [-3.086, 3.262, 10.353], [-0.022, 3.21, 10.397], [-6.272, 5.122, 10.476], [-6.288, 3.219, 10.508], [-9.459, 5.113, 10.558], [-9.424, 3.2, 10.615], [-4.632, 0.617, 11.245], [-4.623, 2.598, 11.283], [-1.57, 2.562, 11.32], [-1.603, 0.586, 11.35], [-11.123, 0.537, 11.368], [-11.1, 2.512, 11.375], [-7.842, 0.576, 11.413], [-7.81, 2.505, 11.453], [-3.332, 0.23, 13.118], [-12.327, 0.635, 13.406], [-7.605, 2.886, 13.49], [-7.584, 0.261, 13.726], [-1.626, 3.113, 13.88], [-9.975, 3.149, 13.957], [-5.28, 2.568, 14.064], [-10.032, 0.608, 15.022], [-7.63, 2.791, 15.04], [-5.181, 4.958, 15.059], [-12.516, 3.573, 15.144], [-2.527, 1.712, 15.172], [-11.316, 4.653, 15.838], [-3.868, 0.841, 15.868], [-8.853, 1.704, 15.91], [-6.366, 3.872, 15.967], [-1.212, 2.61, 16.014], [-1.275, 0.094, 16.72], [-3.796, 3.375, 16.784], [-11.326, 2.103, 16.834], [-8.855, 4.284, 16.876], [-6.34, 1.281, 16.888], [-8.839, 1.718, 17.83], [-6.342, 3.82, 17.832], [-1.275, 2.696, 17.848], [-11.357, 4.713, 17.844], [-3.816, 0.766, 17.833], [-10.1, 0.679, 18.764], [-7.591, 2.761, 18.773], [-2.553, 1.723, 18.742], [-0.021, 3.722, 18.75], [-5.07, 4.82, 18.755], [-10.103, 3.239, 19.72], [-7.583, 0.208, 19.732], [-2.542, 4.276, 19.69], [-0.048, 1.181, 19.706], [-5.056, 2.268, 19.711], [-10.102, 0.689, 20.679], [-7.589, 2.758, 20.68], [-2.551, 1.718, 20.678], [-0.028, 3.739, 20.675], [-5.066, 4.802, 20.67], [-11.359, 4.764, 21.597], [-8.849, 1.731, 21.586], [-3.814, 0.719, 21.59], [-1.292, 2.716, 21.582], [-6.327, 3.785, 21.606]]}, "structure_relaxed_in_r2scan": {"lattice_angstrom": [[0.0, 5.098, 0.0], [-12.582, 0.0, 0.0], [-2.624, -1.003, 39.093]], "species": ["Gd", "Gd", "Gd", "Gd", "Gd", "B", "B", "B", "B", "B", "B", "B", "B", "B", "B", "Gd", "Gd", "Gd", "Gd", "N", "Gd", "N", "N", "N", "N", "Al", "Al", "Al", "N", "Ga", "Ga", "N", "N", "Ga", "Ga", "N", "N", "Al", "N", "N", "Al", "N", "Al", "Al", "N", "N", "N", "Ga", "N", "Ga", "Ga", "Ga", "Al", "N", "Al", "N", "Al", "N", "Al", "N", "Ga", "N", "Ga", "N", "Ga", "N", "Ga", "N", "Al", "N", "Al", "N", "Al", "N", "Al", "N", "Ga", "N", "Ga", "N", "Ga", "N", "Ga", "N", "Al", "N", "Al", "N", "Al", "N", "Al", "N", "Ga", "N", "Ga", "N", "Ga", "N", "Ga", "N", "Al", "N", "Al", "N", "Al", "N", "Al", "N", "Ga", "N", "Ga", "N", "Ga", "N", "Ga", "N", "Al", "N", "Al", "N", "Al", "N", "Al", "N", "Ga", "N", "Ga", "N", "Ga", "N", "Ga", "N", "Al", "Al", "N", "Al", "Al", "N", "N", "N", "N", "Ga", "N", "Ga", "N", "Ga", "N", "Ga", "Al", "Al", "N", "N", "Al", "N", "Al", "N", "N", "Ga", "Ga", "N", "N", "Ga", "N", "Ga", "Gd", "Gd", "N", "Gd", "Ga", "Gd", "Gd", "B", "B", "B", "B", "B", "B", "B", "B", "B", "B", "Gd", "Gd", "Gd", "Gd", "Gd", "B", "B", "B", "B", "B", "B", "B", "B", "B", "B", "Gd", "Gd", "Gd", "Gd", "Gd", "B", "B", "B", "B", "B", "B", "B", "B", "B", "B"], "cartesian_positions_angstrom": [[-3.687, 2.17, -16.447], [-1.196, 4.305, -16.471], [-8.73, 3.192, -16.465], [-11.238, 1.104, -16.436], [-6.215, 0.154, -16.419], [-3.729, 4.717, -15.524], [-1.179, 1.762, -15.551], [-8.723, 0.645, -15.48], [-6.224, 2.697, -15.492], [-11.232, 3.684, -15.502], [-12.514, 2.718, -14.95], [-4.934, 3.695, -14.771], [-9.898, 4.671, -14.682], [-7.51, 1.658, -14.707], [-2.591, 0.642, -14.544], [-7.48, 4.051, -13.499], [-10.138, 2.303, -13.496], [-2.257, 3.131, -13.49], [-5.058, 1.546, -13.28], [-2.549, 0.572, -13.065], [-0.09, 0.279, -12.059], [-0.045, 2.961, -11.668], [-6.294, 3.154, -11.42], [-9.4, 3.164, -11.418], [-3.167, 3.238, -11.34], [-3.082, 5.113, -11.303], [-9.466, 5.004, -11.239], [-6.271, 4.992, -11.105], [-10.966, 0.61, -10.451], [-11.074, 2.572, -10.513], [-7.862, 2.482, -10.49], [-4.695, 0.627, -10.465], [-7.875, 0.525, -10.403], [-1.558, 2.554, -10.463], [-4.701, 2.611, -10.422], [-1.617, 0.608, -10.36], [-11.024, 3.219, -8.68], [-11.031, 5.117, -8.654], [-7.865, 3.181, -8.65], [-1.556, 3.221, -8.633], [-1.553, 5.113, -8.617], [-4.723, 3.23, -8.608], [-7.885, 5.072, -8.576], [-4.688, 5.123, -8.591], [-6.288, 0.578, -7.723], [-9.452, 0.573, -7.711], [-12.571, 0.592, -7.707], [-9.455, 2.537, -7.747], [-3.138, 0.595, -7.697], [-12.577, 2.55, -7.726], [-6.302, 2.544, -7.715], [-3.124, 2.556, -7.721], [-6.288, 0.007, -5.893], [-6.293, 3.211, -5.904], [-3.142, 0.011, -5.891], [-3.145, 3.214, -5.904], [-12.578, 0.011, -5.9], [-12.579, 3.213, -5.907], [-9.444, 0.005, -5.897], [-9.438, 3.205, -5.922], [-7.864, 2.55, -4.994], [-7.864, 0.584, -4.994], [-4.718, 2.55, -4.994], [-4.718, 0.584, -4.994], [-1.573, 2.55, -4.994], [-1.573, 0.584, -4.994], [-11.009, 2.55, -4.994], [-11.009, 0.584, -4.994], [-4.718, 0.012, -3.178], [-4.718, 3.217, -3.178], [-1.573, 0.012, -3.178], [-1.573, 3.217, -3.178], [-11.009, 0.012, -3.178], [-11.009, 3.217, -3.178], [-7.864, 0.012, -3.178], [-7.864, 3.217, -3.178], [-6.291, 2.55, -2.27], [-6.291, 0.584, -2.27], [-3.145, 2.55, -2.27], [-3.145, 0.584, -2.27], [-12.582, 2.55, -2.27], [-12.582, 0.584, -2.27], [-9.436, 2.55, -2.27], [-9.436, 0.584, -2.27], [-3.145, 0.012, -0.454], [-3.145, 3.217, -0.454], [-12.582, 0.012, -0.454], [-12.582, 3.217, -0.454], [-9.436, 0.012, -0.454], [-9.436, 3.217, -0.454], [-6.291, 0.012, -0.454], [-6.291, 3.217, -0.454], [-4.718, 2.55, 0.454], [-4.718, 0.584, 0.454], [-1.573, 2.55, 0.454], [-1.573, 0.584, 0.454], [-11.009, 2.55, 0.454], [-11.009, 0.584, 0.454], [-7.864, 2.55, 0.454], [-7.864, 0.584, 0.454], [-1.573, 0.012, 2.27], [-1.573, 3.217, 2.27], [-11.009, 0.012, 2.27], [-11.009, 3.217, 2.27], [-7.864, 0.012, 2.27], [-7.864, 3.217, 2.27], [-4.718, 0.012, 2.27], [-4.718, 3.217, 2.27], [-3.145, 2.55, 3.178], [-3.145, 0.584, 3.178], [-12.582, 2.55, 3.178], [-12.582, 0.584, 3.178], [-9.436, 2.55, 3.178], [-9.436, 0.584, 3.178], [-6.291, 2.55, 3.178], [-6.291, 0.584, 3.178], [-12.582, 0.012, 4.994], [-12.582, 3.217, 4.994], [-9.436, 0.012, 4.994], [-9.436, 3.217, 4.994], [-6.291, 0.012, 4.994], [-6.291, 3.217, 4.994], [-3.145, 0.012, 4.994], [-3.145, 3.217, 4.994], [-1.571, 2.547, 5.87], [-1.57, 0.596, 5.858], [-11.0, 2.552, 5.919], [-11.005, 0.585, 5.908], [-7.867, 2.553, 5.932], [-7.867, 0.584, 5.92], [-4.725, 2.554, 5.9], [-4.723, 0.594, 5.884], [-1.562, 5.115, 7.65], [-4.744, 5.125, 7.697], [-1.56, 3.23, 7.662], [-10.989, 5.109, 7.735], [-7.872, 5.112, 7.759], [-4.742, 3.23, 7.715], [-10.981, 3.21, 7.753], [-7.88, 3.211, 7.767], [-3.132, 0.626, 8.505], [-3.136, 2.576, 8.551], [-0.014, 0.591, 8.565], [-12.594, 2.543, 8.584], [-6.291, 0.593, 8.638], [-6.293, 2.552, 8.672], [-9.441, 0.574, 8.691], [-9.431, 2.538, 8.724], [-3.113, 5.174, 10.281], [-0.051, 5.105, 10.366], [-3.087, 3.292, 10.338], [-0.046, 3.224, 10.387], [-6.261, 5.136, 10.491], [-6.288, 3.233, 10.504], [-9.452, 5.108, 10.557], [-9.432, 3.192, 10.624], [-4.634, 0.658, 11.233], [-4.609, 2.637, 11.33], [-1.594, 2.568, 11.321], [-1.593, 0.622, 11.309], [-11.109, 0.542, 11.31], [-11.128, 2.507, 11.37], [-7.842, 0.569, 11.383], [-7.798, 2.491, 11.466], [-3.327, 0.165, 13.182], [-12.274, 0.566, 13.415], [-7.613, 2.808, 13.512], [-7.595, 0.234, 13.762], [-1.622, 3.02, 13.895], [-9.961, 3.121, 13.964], [-5.262, 2.476, 14.092], [-10.051, 0.601, 15.079], [-7.629, 2.747, 15.062], [-5.173, 4.877, 15.121], [-12.517, 3.571, 15.204], [-2.524, 1.668, 15.221], [-11.315, 4.639, 15.869], [-3.849, 0.769, 15.913], [-8.853, 1.667, 15.955], [-6.358, 3.833, 16.005], [-1.227, 2.61, 16.066], [-1.272, 0.089, 16.787], [-3.797, 3.32, 16.826], [-11.326, 2.089, 16.894], [-8.859, 4.244, 16.913], [-6.329, 1.258, 16.902], [-8.828, 1.681, 17.873], [-6.331, 3.78, 17.87], [-1.291, 2.694, 17.898], [-11.372, 4.696, 17.903], [-3.805, 0.724, 17.875], [-10.09, 0.65, 18.808], [-7.584, 2.721, 18.814], [-2.559, 1.7, 18.78], [-0.037, 3.715, 18.79], [-5.071, 4.779, 18.777], [-10.101, 3.201, 19.762], [-7.576, 0.169, 19.767], [-2.554, 4.25, 19.748], [-0.038, 1.162, 19.754], [-5.065, 2.23, 19.773], [-10.096, 0.649, 20.726], [-7.587, 2.716, 20.732], [-2.552, 1.701, 20.724], [-0.033, 3.728, 20.719], [-5.064, 4.764, 20.711], [-11.361, 4.74, 21.624], [-8.836, 1.692, 21.628], [-3.798, 0.695, 21.628], [-1.303, 2.701, 21.621], [-6.322, 3.738, 21.643]]}}, {"contact_face": "(10-11)", "contact_strains_percent": [3.2, -3.9], "area_angstrom2": 64.1, "formula": "Al33B44Ga36Gd25N73", "electron_barrier_eV": 1.04, "hole_barrier_eV": 3.14, "interface_energy_J_per_m2": 0.78, "rough_electron_barrier_at_the_opposite_face_eV": 1.71, "k_mesh": [6, 2, 1], "largest_force_eV_per_angstrom": 0.097, "relaxation_settled": true, "thickest_mixed_layer_angstrom": 0.9, "contact_atoms": 69, "contact_atoms_over_3.6_angstrom_from_the_semiconductors": 39, "structure_from_the_learned_potential": {"lattice_angstrom": [[0.0, 5.098, 0.0], [-12.582, 0.0, 0.0], [4.393, -1.408, 38.561]], "species": ["B", "B", "B", "B", "Gd", "Gd", "B", "B", "Gd", "Gd", "B", "B", "B", "B", "B", "B", "Gd", "B", "Gd", "B", "B", "Gd", "Gd", "N", "Ga", "B", "Ga", "Ga", "N", "N", "Gd", "Ga", "N", "N", "N", "Al", "N", "Al", "N", "Al", "Al", "N", "Ga", "N", "N", "Ga", "N", "Ga", "N", "Ga", "N", "Al", "Al", "N", "Al", "N", "Al", "N", "N", "N", "Ga", "N", "N", "Ga", "Ga", "Ga", "Al", "N", "Al", "N", "Al", "N", "Al", "N", "Ga", "N", "Ga", "N", "Ga", "N", "Ga", "N", "Al", "N", "Al", "N", "Al", "N", "Al", "N", "Ga", "N", "Ga", "N", "Ga", "N", "Ga", "N", "Al", "N", "Al", "N", "Al", "N", "Al", "N", "Ga", "N", "Ga", "N", "Ga", "N", "Ga", "N", "Al", "N", "Al", "N", "Al", "N", "Al", "N", "Ga", "N", "Ga", "N", "Ga", "N", "Ga", "N", "Al", "N", "Al", "N", "Al", "N", "Al", "N", "Ga", "N", "Ga", "N", "Ga", "N", "Ga", "N", "Al", "Al", "Al", "N", "Al", "N", "N", "N", "Ga", "N", "N", "Ga", "Ga", "N", "N", "Ga", "Al", "N", "Gd", "Gd", "N", "N", "Gd", "Gd", "B", "B", "N", "B", "B", "B", "B", "B", "B", "Gd", "Gd", "Gd", "Gd", "B", "B", "B", "B", "B", "B", "B", "B", "Gd", "Gd", "Gd", "Gd", "B", "B", "B", "B", "B", "B", "B", "B", "Gd", "Gd", "Gd", "Gd", "B", "B", "B", "B"], "cartesian_positions_angstrom": [[-1.919, 4.212, -18.957], [-4.949, 3.059, -18.854], [-11.373, 0.362, -18.716], [-8.221, 1.684, -18.735], [-7.33, 4.221, -18.452], [-4.087, 0.478, -18.333], [-0.311, 4.253, -18.165], [-3.192, 3.144, -18.188], [-1.058, 1.648, -18.104], [-10.634, 2.97, -17.987], [-6.466, 1.732, -18.016], [-9.68, 0.409, -17.859], [-1.984, 4.185, -17.207], [-6.136, 0.619, -16.692], [-0.434, 3.819, -16.544], [-9.098, 4.494, -16.465], [-4.902, 3.217, -16.233], [-7.334, 4.665, -16.039], [-8.169, 2.002, -15.993], [-10.28, 3.306, -15.363], [-11.985, 3.255, -15.373], [-11.003, 0.639, -14.738], [-1.898, 4.903, -14.552], [-4.247, 3.685, -14.125], [-7.712, 4.712, -14.007], [-4.632, 4.947, -13.459], [-0.362, 2.559, -13.402], [-9.195, 2.685, -13.329], [-0.16, 0.604, -13.286], [-9.172, 0.698, -13.225], [-5.981, 2.45, -13.182], [-2.904, 2.582, -13.104], [-3.517, 0.725, -13.043], [-6.009, 0.141, -13.025], [-0.022, 3.216, -11.532], [-0.02, 5.123, -11.494], [-9.432, 3.235, -11.473], [-9.412, 5.141, -11.43], [-3.167, 3.236, -11.296], [-3.177, 5.129, -11.242], [-6.257, 4.992, -11.156], [-6.272, 3.13, -11.158], [-11.033, 2.559, -10.588], [-11.016, 0.59, -10.56], [-1.558, 0.602, -10.473], [-1.53, 2.572, -10.456], [-7.873, 0.552, -10.432], [-7.916, 2.513, -10.416], [-4.71, 0.561, -10.311], [-4.679, 2.507, -10.299], [-11.016, 3.208, -8.735], [-11.014, 5.112, -8.702], [-1.554, 5.115, -8.634], [-1.556, 3.219, -8.647], [-7.886, 5.088, -8.599], [-7.893, 3.194, -8.618], [-4.708, 5.087, -8.518], [-4.702, 3.201, -8.532], [-12.563, 0.589, -7.75], [-9.466, 0.579, -7.74], [-12.558, 2.555, -7.746], [-6.313, 0.57, -7.693], [-3.113, 0.582, -7.694], [-9.477, 2.545, -7.734], [-6.315, 2.533, -7.693], [-3.106, 2.542, -7.684], [-6.297, 0.004, -5.878], [-6.296, 3.211, -5.893], [-3.135, 0.008, -5.88], [-3.138, 3.216, -5.888], [-12.576, 0.014, -5.914], [-12.578, 3.212, -5.926], [-9.444, 0.01, -5.907], [-9.444, 3.21, -5.919], [-7.864, 2.55, -4.994], [-7.864, 0.584, -4.994], [-4.718, 2.55, -4.994], [-4.718, 0.584, -4.994], [-1.573, 2.55, -4.994], [-1.573, 0.584, -4.994], [-11.009, 2.55, -4.994], [-11.009, 0.584, -4.994], [-4.718, 0.012, -3.178], [-4.718, 3.217, -3.178], [-1.573, 0.012, -3.178], [-1.573, 3.217, -3.178], [-11.009, 0.012, -3.178], [-11.009, 3.217, -3.178], [-7.864, 0.012, -3.178], [-7.864, 3.217, -3.178], [-6.291, 2.55, -2.27], [-6.291, 0.584, -2.27], [-3.145, 2.55, -2.27], [-3.145, 0.584, -2.27], [-12.582, 2.55, -2.27], [-12.582, 0.584, -2.27], [-9.436, 2.55, -2.27], [-9.436, 0.584, -2.27], [-3.145, 0.012, -0.454], [-3.145, 3.217, -0.454], [-12.582, 0.012, -0.454], [-12.582, 3.217, -0.454], [-9.436, 0.012, -0.454], [-9.436, 3.217, -0.454], [-6.291, 0.012, -0.454], [-6.291, 3.217, -0.454], [-4.718, 2.55, 0.454], [-4.718, 0.584, 0.454], [-1.573, 2.55, 0.454], [-1.573, 0.584, 0.454], [-11.009, 2.55, 0.454], [-11.009, 0.584, 0.454], [-7.864, 2.55, 0.454], [-7.864, 0.584, 0.454], [-1.573, 0.012, 2.27], [-1.573, 3.217, 2.27], [-11.009, 0.012, 2.27], [-11.009, 3.217, 2.27], [-7.864, 0.012, 2.27], [-7.864, 3.217, 2.27], [-4.718, 0.012, 2.27], [-4.718, 3.217, 2.27], [-3.145, 2.55, 3.178], [-3.145, 0.584, 3.178], [-12.582, 2.55, 3.178], [-12.582, 0.584, 3.178], [-9.436, 2.55, 3.178], [-9.436, 0.584, 3.178], [-6.291, 2.55, 3.178], [-6.291, 0.584, 3.178], [-12.582, 0.012, 4.994], [-12.582, 3.217, 4.994], [-9.436, 0.012, 4.994], [-9.436, 3.217, 4.994], [-6.291, 0.012, 4.994], [-6.291, 3.217, 4.994], [-3.145, 0.012, 4.994], [-3.145, 3.217, 4.994], [-1.58, 2.561, 5.869], [-1.575, 0.606, 5.881], [-11.03, 2.546, 5.882], [-11.017, 0.584, 5.935], [-7.854, 2.536, 5.889], [-7.86, 0.572, 5.912], [-4.704, 2.547, 5.882], [-4.707, 0.586, 5.885], [-4.657, 5.091, 7.656], [-1.581, 5.152, 7.651], [-7.794, 5.082, 7.702], [-1.656, 3.272, 7.703], [-11.092, 5.131, 7.759], [-11.106, 3.232, 7.736], [-4.662, 3.204, 7.777], [-7.801, 3.176, 7.828], [-9.494, 2.553, 8.498], [-6.217, 0.501, 8.556], [-9.425, 0.603, 8.57], [-0.167, 2.615, 8.619], [-6.148, 2.381, 8.603], [-3.139, 0.577, 8.637], [-0.081, 0.642, 8.679], [-3.124, 2.531, 8.702], [-9.148, 5.062, 10.288], [-9.652, 3.178, 10.321], [-1.894, 0.286, 10.593], [-5.336, 4.882, 10.688], [-2.797, 2.763, 10.766], [-5.398, 2.399, 10.817], [-11.504, 1.824, 10.961], [-7.718, 2.628, 11.236], [-1.324, 2.755, 11.268], [-4.05, 2.056, 11.327], [-10.724, 5.028, 11.453], [-10.178, 3.736, 11.629], [-7.524, 0.099, 11.694], [-3.686, 0.838, 12.644], [-0.801, 1.856, 12.794], [-7.013, 4.34, 13.085], [-10.122, 2.928, 13.098], [-12.377, 4.481, 13.162], [-3.008, 3.424, 13.255], [-6.059, 1.87, 13.382], [-9.323, 0.496, 13.378], [-2.097, 0.81, 13.532], [-11.564, 1.969, 13.732], [-5.419, 4.431, 13.827], [-8.396, 3.036, 13.848], [-1.717, 4.804, 15.111], [-11.246, 0.865, 15.176], [-4.848, 3.474, 15.222], [-8.018, 2.092, 15.305], [-4.004, 0.973, 15.595], [-0.893, 2.273, 15.52], [-7.176, 4.722, 15.713], [-10.322, 3.468, 15.63], [-3.176, 3.561, 15.978], [-0.029, 4.849, 15.912], [-6.317, 2.185, 16.077], [-9.424, 0.952, 16.041], [-2.716, 2.575, 17.444], [-12.232, 3.795, 17.464], [-5.898, 1.184, 17.582], [-9.079, 5.008, 17.576], [-5.071, 3.776, 17.969], [-1.898, 5.139, 17.881], [-8.18, 2.479, 17.932], [-11.331, 1.254, 17.834], [-4.289, 1.24, 18.369], [-0.995, 2.64, 18.218], [-7.37, 5.08, 18.406], [-10.475, 3.885, 18.239]]}, "structure_relaxed_in_r2scan": {"lattice_angstrom": [[0.0, 5.098, 0.0], [-12.582, 0.0, 0.0], [4.153, -1.518, 38.719]], "species": ["B", "B", "B", "B", "Gd", "Gd", "B", "B", "Gd", "Gd", "B", "B", "B", "B", "B", "B", "Gd", "B", "Gd", "B", "B", "Gd", "Gd", "N", "Ga", "B", "Ga", "Ga", "N", "N", "Gd", "Ga", "N", "N", "N", "Al", "N", "Al", "N", "Al", "Al", "N", "Ga", "N", "N", "Ga", "N", "Ga", "N", "Ga", "N", "Al", "Al", "N", "Al", "N", "Al", "N", "N", "N", "Ga", "N", "N", "Ga", "Ga", "Ga", "Al", "N", "Al", "N", "Al", "N", "Al", "N", "Ga", "N", "Ga", "N", "Ga", "N", "Ga", "N", "Al", "N", "Al", "N", "Al", "N", "Al", "N", "Ga", "N", "Ga", "N", "Ga", "N", "Ga", "N", "Al", "N", "Al", "N", "Al", "N", "Al", "N", "Ga", "N", "Ga", "N", "Ga", "N", "Ga", "N", "Al", "N", "Al", "N", "Al", "N", "Al", "N", "Ga", "N", "Ga", "N", "Ga", "N", "Ga", "N", "Al", "N", "Al", "N", "Al", "N", "Al", "N", "Ga", "N", "Ga", "N", "Ga", "N", "Ga", "N", "Al", "Al", "Al", "N", "Al", "N", "N", "N", "Ga", "N", "N", "Ga", "Ga", "N", "N", "Ga", "Al", "N", "Gd", "Gd", "N", "N", "Gd", "Gd", "B", "B", "N", "B", "B", "B", "B", "B", "B", "Gd", "Gd", "Gd", "Gd", "B", "B", "B", "B", "B", "B", "B", "B", "Gd", "Gd", "Gd", "Gd", "B", "B", "B", "B", "B", "B", "B", "B", "Gd", "Gd", "Gd", "Gd", "B", "B", "B", "B"], "cartesian_positions_angstrom": [[-1.857, 4.408, -19.01], [-4.706, 3.4, -19.039], [-11.36, 0.385, -18.718], [-8.352, 1.564, -18.65], [-7.278, 4.099, -18.547], [-4.122, 0.727, -18.415], [-0.282, 4.396, -18.178], [-3.142, 3.393, -18.323], [-1.052, 1.793, -18.113], [-10.678, 2.981, -17.942], [-6.701, 1.533, -17.964], [-9.668, 0.38, -17.855], [-1.948, 4.342, -17.258], [-6.178, 0.524, -16.745], [-0.414, 3.937, -16.555], [-9.104, 4.431, -16.455], [-4.853, 3.298, -16.326], [-7.349, 4.558, -16.061], [-8.14, 2.008, -15.874], [-10.266, 3.317, -15.377], [-12.005, 3.274, -15.393], [-11.028, 0.662, -14.79], [-1.909, 4.948, -14.577], [-4.202, 3.719, -14.144], [-7.72, 4.65, -14.015], [-4.62, 4.957, -13.464], [-0.343, 2.584, -13.417], [-9.198, 2.673, -13.298], [-0.163, 0.64, -13.261], [-9.17, 0.672, -13.241], [-5.94, 2.453, -13.228], [-2.891, 2.592, -13.107], [-3.541, 0.754, -13.001], [-6.011, 0.116, -13.046], [-0.024, 3.239, -11.509], [-0.021, 5.143, -11.494], [-9.437, 3.233, -11.436], [-9.411, 5.139, -11.447], [-3.161, 3.256, -11.287], [-3.175, 5.149, -11.243], [-6.259, 5.002, -11.176], [-6.269, 3.139, -11.156], [-11.04, 2.569, -10.584], [-11.011, 0.601, -10.546], [-1.56, 0.621, -10.455], [-1.528, 2.588, -10.464], [-7.872, 0.557, -10.43], [-7.912, 2.517, -10.426], [-4.716, 0.572, -10.302], [-4.677, 2.521, -10.309], [-11.018, 3.216, -8.717], [-11.014, 5.118, -8.709], [-1.555, 5.125, -8.638], [-1.558, 3.228, -8.635], [-7.886, 5.091, -8.613], [-7.889, 3.197, -8.61], [-4.712, 5.094, -8.526], [-4.704, 3.208, -8.525], [-12.563, 0.594, -7.741], [-9.463, 0.582, -7.736], [-12.56, 2.56, -7.747], [-6.314, 0.574, -7.688], [-3.116, 0.588, -7.688], [-9.475, 2.547, -7.74], [-6.315, 2.535, -7.698], [-3.108, 2.547, -7.689], [-6.298, 0.003, -5.885], [-6.295, 3.21, -5.886], [-3.136, 0.008, -5.886], [-3.138, 3.216, -5.881], [-12.576, 0.013, -5.921], [-12.578, 3.212, -5.916], [-9.445, 0.009, -5.916], [-9.443, 3.209, -5.912], [-7.864, 2.55, -4.994], [-7.864, 0.584, -4.994], [-4.718, 2.55, -4.994], [-4.718, 0.584, -4.994], [-1.573, 2.55, -4.994], [-1.573, 0.584, -4.994], [-11.009, 2.55, -4.994], [-11.009, 0.584, -4.994], [-4.718, 0.012, -3.178], [-4.718, 3.217, -3.178], [-1.573, 0.012, -3.178], [-1.573, 3.217, -3.178], [-11.009, 0.012, -3.178], [-11.009, 3.217, -3.178], [-7.864, 0.012, -3.178], [-7.864, 3.217, -3.178], [-6.291, 2.55, -2.27], [-6.291, 0.584, -2.27], [-3.145, 2.55, -2.27], [-3.145, 0.584, -2.27], [-12.582, 2.55, -2.27], [-12.582, 0.584, -2.27], [-9.436, 2.55, -2.27], [-9.436, 0.584, -2.27], [-3.145, 0.012, -0.454], [-3.145, 3.217, -0.454], [-12.582, 0.012, -0.454], [-12.582, 3.217, -0.454], [-9.436, 0.012, -0.454], [-9.436, 3.217, -0.454], [-6.291, 0.012, -0.454], [-6.291, 3.217, -0.454], [-4.718, 2.55, 0.454], [-4.718, 0.584, 0.454], [-1.573, 2.55, 0.454], [-1.573, 0.584, 0.454], [-11.009, 2.55, 0.454], [-11.009, 0.584, 0.454], [-7.864, 2.55, 0.454], [-7.864, 0.584, 0.454], [-1.573, 0.012, 2.27], [-1.573, 3.217, 2.27], [-11.009, 0.012, 2.27], [-11.009, 3.217, 2.27], [-7.864, 0.012, 2.27], [-7.864, 3.217, 2.27], [-4.718, 0.012, 2.27], [-4.718, 3.217, 2.27], [-3.145, 2.55, 3.178], [-3.145, 0.584, 3.178], [-12.582, 2.55, 3.178], [-12.582, 0.584, 3.178], [-9.436, 2.55, 3.178], [-9.436, 0.584, 3.178], [-6.291, 2.55, 3.178], [-6.291, 0.584, 3.178], [-12.582, 0.012, 4.994], [-12.582, 3.217, 4.994], [-9.436, 0.012, 4.994], [-9.436, 3.217, 4.994], [-6.291, 0.012, 4.994], [-6.291, 3.217, 4.994], [-3.145, 0.012, 4.994], [-3.145, 3.217, 4.994], [-1.578, 2.561, 5.882], [-1.573, 0.611, 5.859], [-11.032, 2.549, 5.906], [-11.012, 0.588, 5.919], [-7.85, 2.536, 5.926], [-7.862, 0.571, 5.904], [-4.706, 2.547, 5.897], [-4.708, 0.591, 5.861], [-4.662, 5.103, 7.651], [-1.575, 5.17, 7.656], [-7.799, 5.074, 7.72], [-1.655, 3.288, 7.676], [-11.086, 5.135, 7.77], [-11.099, 3.235, 7.729], [-4.675, 3.215, 7.743], [-7.804, 3.162, 7.827], [-9.498, 2.537, 8.531], [-6.218, 0.502, 8.524], [-9.418, 0.585, 8.591], [-0.18, 2.64, 8.654], [-6.131, 2.381, 8.658], [-3.14, 0.612, 8.583], [-0.071, 0.671, 8.636], [-3.13, 2.553, 8.674], [-9.189, 5.017, 10.327], [-9.676, 3.155, 10.326], [-1.932, 0.355, 10.644], [-5.323, 4.887, 10.717], [-2.839, 2.818, 10.72], [-5.433, 2.375, 10.709], [-11.561, 1.819, 11.022], [-7.751, 2.562, 11.298], [-1.367, 2.864, 11.224], [-4.081, 2.126, 11.295], [-10.77, 4.992, 11.477], [-10.209, 3.699, 11.664], [-7.56, -0.005, 11.761], [-3.661, 0.95, 12.616], [-0.828, 1.91, 12.839], [-7.07, 4.222, 13.19], [-10.153, 2.896, 13.139], [-12.443, 4.475, 13.198], [-3.078, 3.513, 13.278], [-6.111, 1.731, 13.508], [-9.354, 0.464, 13.437], [-2.141, 0.892, 13.524], [-11.59, 1.965, 13.768], [-5.563, 4.261, 13.981], [-8.446, 2.97, 13.915], [-1.786, 4.864, 15.166], [-11.318, 0.876, 15.219], [-4.864, 3.494, 15.302], [-8.13, 1.997, 15.401], [-4.098, 1.008, 15.769], [-0.946, 2.324, 15.523], [-7.295, 4.59, 15.862], [-10.424, 3.469, 15.695], [-3.203, 3.636, 16.016], [-0.119, 4.899, 15.957], [-6.52, 1.982, 16.221], [-9.522, 0.924, 16.116], [-2.618, 2.816, 17.418], [-12.353, 3.905, 17.531], [-6.158, 0.982, 17.793], [-9.235, 4.977, 17.687], [-5.179, 3.536, 18.082], [-2.071, 5.312, 18.019], [-8.344, 2.441, 18.054], [-11.452, 1.29, 17.876], [-4.758, 0.954, 18.712], [-1.081, 2.827, 18.243], [-7.562, 5.0, 18.54], [-10.61, 3.941, 18.328]]}}, {"contact_face": "(10-11)", "contact_strains_percent": [3.2, -3.9], "area_angstrom2": 64.1, "formula": "Al34B47Ga36Gd24N73", "electron_barrier_eV": 1.5, "hole_barrier_eV": 2.68, "interface_energy_J_per_m2": 1.06, "rough_electron_barrier_at_the_opposite_face_eV": 1.61, "k_mesh": [6, 2, 1], "largest_force_eV_per_angstrom": 0.085, "relaxation_settled": true, "thickest_mixed_layer_angstrom": 0.7, "contact_atoms": 71, "contact_atoms_over_3.6_angstrom_from_the_semiconductors": 45, "structure_from_the_learned_potential": {"lattice_angstrom": [[0.0, 5.098, 0.0], [-12.582, 0.0, 0.0], [-1.297, -1.533, 38.361]], "species": ["B", "B", "B", "B", "Gd", "Gd", "Gd", "B", "Gd", "B", "B", "B", "B", "B", "B", "B", "Gd", "Gd", "B", "B", "B", "Gd", "Gd", "N", "N", "Al", "N", "Al", "N", "N", "N", "Ga", "Ga", "N", "Ga", "N", "Ga", "Al", "N", "Al", "N", "Al", "N", "Al", "N", "N", "N", "N", "Ga", "N", "Ga", "Ga", "Ga", "Al", "N", "Al", "N", "Al", "N", "Al", "N", "Ga", "N", "Ga", "N", "Ga", "N", "Ga", "N", "Al", "N", "Al", "N", "Al", "N", "Al", "N", "Ga", "N", "Ga", "N", "Ga", "N", "Ga", "N", "Al", "N", "Al", "N", "Al", "N", "Al", "N", "Ga", "N", "Ga", "N", "Ga", "N", "Ga", "N", "Al", "N", "Al", "N", "Al", "N", "Al", "N", "Ga", "N", "Ga", "N", "Ga", "N", "Ga", "N", "Al", "N", "Al", "N", "Al", "N", "Al", "N", "Ga", "N", "Ga", "N", "Ga", "N", "Ga", "N", "Al", "Al", "Al", "N", "Al", "N", "N", "N", "N", "Ga", "Ga", "N", "Ga", "N", "Ga", "N", "Al", "Al", "N", "N", "Al", "Al", "N", "N", "Ga", "N", "N", "N", "Ga", "Ga", "Ga", "N", "B", "B", "Gd", "Gd", "B", "B", "N", "Gd", "Gd", "B", "B", "B", "B", "B", "B", "B", "B", "Gd", "Gd", "Gd", "Gd", "B", "B", "B", "B", "B", "B", "B", "B", "Gd", "Gd", "Gd", "Gd", "B", "B", "B", "B", "B", "B", "B", "B", "Gd", "Gd", "Gd", "Gd", "B", "B", "B", "B"], "cartesian_positions_angstrom": [[-9.185, 5.117, -16.076], [-2.926, 2.563, -16.087], [-12.329, 3.791, -16.074], [-6.086, 1.275, -15.945], [-0.664, 1.238, -15.746], [-10.023, 2.466, -15.514], [-3.818, 5.082, -15.477], [-4.57, 2.446, -15.428], [-6.956, 3.808, -15.418], [-7.84, 1.166, -15.311], [-10.876, 4.966, -15.301], [-1.513, 3.726, -15.245], [-5.395, 1.826, -14.166], [-11.502, 0.738, -13.972], [-8.018, 1.955, -13.775], [-1.772, 4.891, -13.803], [-12.151, 3.291, -13.367], [-2.867, 2.352, -13.346], [-0.42, 0.668, -13.329], [-6.517, 2.423, -13.008], [-9.204, 2.684, -12.905], [-9.556, 0.298, -11.981], [-6.16, 0.109, -11.94], [-6.29, 2.846, -11.607], [-9.487, 3.003, -11.564], [-3.004, 4.968, -11.314], [-3.118, 3.146, -11.29], [-0.081, 0.118, -11.203], [-0.023, 3.341, -11.192], [-7.865, 0.554, -10.516], [-4.559, 0.536, -10.488], [-7.847, 2.484, -10.481], [-4.686, 2.473, -10.464], [-11.1, 0.681, -10.383], [-11.064, 2.595, -10.371], [-1.609, 0.623, -10.332], [-1.558, 2.562, -10.34], [-7.863, 5.098, -8.709], [-7.863, 3.197, -8.715], [-4.708, 5.077, -8.654], [-4.746, 3.178, -8.682], [-10.998, 5.142, -8.603], [-10.979, 3.249, -8.602], [-1.584, 5.11, -8.532], [-1.583, 3.221, -8.552], [-6.293, 0.562, -7.768], [-9.408, 0.588, -7.735], [-3.176, 0.573, -7.692], [-6.303, 2.525, -7.74], [-12.573, 0.598, -7.686], [-9.41, 2.546, -7.718], [-3.174, 2.532, -7.699], [-12.569, 2.559, -7.681], [-6.292, 0.008, -5.918], [-6.295, 3.205, -5.935], [-3.153, 0.005, -5.878], [-3.154, 3.211, -5.903], [-12.578, 0.012, -5.876], [-12.578, 3.221, -5.888], [-9.429, 0.013, -5.904], [-9.429, 3.214, -5.916], [-7.864, 2.55, -4.994], [-7.864, 0.584, -4.994], [-4.718, 2.55, -4.994], [-4.718, 0.584, -4.994], [-1.573, 2.55, -4.994], [-1.573, 0.584, -4.994], [-11.009, 2.55, -4.994], [-11.009, 0.584, -4.994], [-4.718, 0.012, -3.178], [-4.718, 3.217, -3.178], [-1.573, 0.012, -3.178], [-1.573, 3.217, -3.178], [-11.009, 0.012, -3.178], [-11.009, 3.217, -3.178], [-7.864, 0.012, -3.178], [-7.864, 3.217, -3.178], [-6.291, 2.55, -2.27], [-6.291, 0.584, -2.27], [-3.145, 2.55, -2.27], [-3.145, 0.584, -2.27], [-12.582, 2.55, -2.27], [-12.582, 0.584, -2.27], [-9.436, 2.55, -2.27], [-9.436, 0.584, -2.27], [-3.145, 0.012, -0.454], [-3.145, 3.217, -0.454], [-12.582, 0.012, -0.454], [-12.582, 3.217, -0.454], [-9.436, 0.012, -0.454], [-9.436, 3.217, -0.454], [-6.291, 0.012, -0.454], [-6.291, 3.217, -0.454], [-4.718, 2.55, 0.454], [-4.718, 0.584, 0.454], [-1.573, 2.55, 0.454], [-1.573, 0.584, 0.454], [-11.009, 2.55, 0.454], [-11.009, 0.584, 0.454], [-7.864, 2.55, 0.454], [-7.864, 0.584, 0.454], [-1.573, 0.012, 2.27], [-1.573, 3.217, 2.27], [-11.009, 0.012, 2.27], [-11.009, 3.217, 2.27], [-7.864, 0.012, 2.27], [-7.864, 3.217, 2.27], [-4.718, 0.012, 2.27], [-4.718, 3.217, 2.27], [-3.145, 2.55, 3.178], [-3.145, 0.584, 3.178], [-12.582, 2.55, 3.178], [-12.582, 0.584, 3.178], [-9.436, 2.55, 3.178], [-9.436, 0.584, 3.178], [-6.291, 2.55, 3.178], [-6.291, 0.584, 3.178], [-12.582, 0.012, 4.994], [-12.582, 3.217, 4.994], [-9.436, 0.012, 4.994], [-9.436, 3.217, 4.994], [-6.291, 0.012, 4.994], [-6.291, 3.217, 4.994], [-3.145, 0.012, 4.994], [-3.145, 3.217, 4.994], [-1.575, 2.555, 5.903], [-1.568, 0.585, 5.932], [-11.008, 2.55, 5.876], [-11.013, 0.588, 5.91], [-7.861, 2.548, 5.878], [-7.871, 0.588, 5.894], [-4.717, 2.552, 5.894], [-4.714, 0.589, 5.903], [-7.862, 5.101, 7.684], [-11.011, 5.102, 7.701], [-4.715, 5.113, 7.704], [-7.868, 3.213, 7.701], [-1.578, 5.109, 7.742], [-11.006, 3.214, 7.712], [-4.714, 3.219, 7.728], [-1.569, 3.212, 7.764], [-6.302, 0.588, 8.571], [-9.422, 2.538, 8.577], [-12.556, 2.544, 8.591], [-9.454, 0.579, 8.62], [-6.297, 2.541, 8.607], [-3.146, 0.584, 8.651], [-3.17, 2.544, 8.641], [-12.559, 0.585, 8.679], [-6.307, 5.114, 10.365], [-9.382, 5.078, 10.383], [-6.345, 3.23, 10.403], [-9.418, 3.19, 10.416], [-12.529, 5.109, 10.463], [-3.242, 5.141, 10.472], [-12.478, 3.223, 10.493], [-3.148, 3.24, 10.511], [-1.504, 2.556, 11.228], [-4.791, 0.717, 11.277], [-7.856, 0.507, 11.306], [-1.586, 0.563, 11.314], [-10.88, 2.496, 11.349], [-7.857, 2.513, 11.399], [-4.817, 2.704, 11.418], [-10.976, 0.508, 11.549], [-1.515, 0.271, 12.811], [-11.273, 1.267, 13.107], [-6.037, 0.866, 13.32], [-9.032, 4.889, 13.334], [-8.189, 2.521, 13.477], [-5.185, 3.452, 13.499], [-2.573, 4.695, 13.506], [-12.264, 3.657, 13.552], [-2.97, 2.14, 13.63], [-0.362, 1.168, 13.792], [-9.915, 2.357, 13.893], [-3.915, 4.599, 14.11], [-6.855, 3.474, 14.115], [-0.899, 2.045, 15.388], [-10.395, 3.326, 15.416], [-4.232, 0.636, 15.496], [-7.264, 4.557, 15.522], [-11.221, 0.732, 15.793], [-1.84, 4.524, 15.805], [-8.13, 1.936, 15.882], [-5.032, 3.143, 15.98], [-8.994, 4.476, 16.224], [-12.134, 3.23, 16.196], [-2.679, 1.933, 16.225], [-5.891, 0.595, 16.282], [-6.269, 1.651, 17.801], [-3.063, 2.947, 17.756], [-9.409, 0.396, 17.759], [-12.521, 4.227, 17.727], [-3.963, 0.352, 18.146], [-0.797, 1.631, 18.108], [-7.133, 4.168, 18.192], [-10.251, 2.906, 18.134], [-4.832, 2.859, 18.586], [-1.682, 4.132, 18.511], [-7.981, 1.587, 18.585], [-11.115, 0.312, 18.534], [-5.216, 3.897, 20.108], [-2.067, 0.053, 20.0], [-8.38, 2.61, 20.111], [-11.515, 1.326, 20.053], [-2.946, 2.565, 20.43], [-12.366, 3.835, 20.419], [-6.105, 1.317, 20.441], [-9.226, 5.125, 20.463], [-3.842, 5.064, 20.806], [-0.648, 1.244, 20.808], [-6.938, 3.806, 20.915], [-10.075, 2.53, 20.874]]}, "structure_relaxed_in_r2scan": {"lattice_angstrom": [[0.0, 5.098, 0.0], [-12.582, 0.0, 0.0], [-1.236, -1.584, 38.527]], "species": ["B", "B", "B", "B", "Gd", "Gd", "Gd", "B", "Gd", "B", "B", "B", "B", "B", "B", "B", "Gd", "Gd", "B", "B", "B", "Gd", "Gd", "N", "N", "Al", "N", "Al", "N", "N", "N", "Ga", "Ga", "N", "Ga", "N", "Ga", "Al", "N", "Al", "N", "Al", "N", "Al", "N", "N", "N", "N", "Ga", "N", "Ga", "Ga", "Ga", "Al", "N", "Al", "N", "Al", "N", "Al", "N", "Ga", "N", "Ga", "N", "Ga", "N", "Ga", "N", "Al", "N", "Al", "N", "Al", "N", "Al", "N", "Ga", "N", "Ga", "N", "Ga", "N", "Ga", "N", "Al", "N", "Al", "N", "Al", "N", "Al", "N", "Ga", "N", "Ga", "N", "Ga", "N", "Ga", "N", "Al", "N", "Al", "N", "Al", "N", "Al", "N", "Ga", "N", "Ga", "N", "Ga", "N", "Ga", "N", "Al", "N", "Al", "N", "Al", "N", "Al", "N", "Ga", "N", "Ga", "N", "Ga", "N", "Ga", "N", "Al", "Al", "Al", "N", "Al", "N", "N", "N", "N", "Ga", "Ga", "N", "Ga", "N", "Ga", "N", "Al", "Al", "N", "N", "Al", "Al", "N", "N", "Ga", "N", "N", "N", "Ga", "Ga", "Ga", "N", "B", "B", "Gd", "Gd", "B", "B", "N", "Gd", "Gd", "B", "B", "B", "B", "B", "B", "B", "B", "Gd", "Gd", "Gd", "Gd", "B", "B", "B", "B", "B", "B", "B", "B", "Gd", "Gd", "Gd", "Gd", "B", "B", "B", "B", "B", "B", "B", "B", "Gd", "Gd", "Gd", "Gd", "B", "B", "B", "B"], "cartesian_positions_angstrom": [[-9.166, 5.175, -16.178], [-2.907, 2.609, -16.158], [-12.287, 3.823, -16.151], [-6.061, 1.381, -16.093], [-0.648, 1.282, -15.806], [-9.983, 2.498, -15.535], [-3.782, 5.162, -15.589], [-4.559, 2.512, -15.502], [-6.917, 3.888, -15.51], [-7.754, 1.272, -15.402], [-10.831, 5.018, -15.382], [-1.483, 3.767, -15.3], [-5.39, 1.931, -14.221], [-11.49, 0.77, -14.074], [-7.962, 1.939, -13.819], [-1.736, 4.91, -13.875], [-12.13, 3.327, -13.399], [-2.843, 2.391, -13.405], [-0.386, 0.71, -13.339], [-6.479, 2.446, -13.028], [-9.159, 2.678, -12.944], [-9.589, 0.278, -12.037], [-6.173, 0.104, -11.934], [-6.284, 2.848, -11.614], [-9.459, 2.985, -11.586], [-3.017, 4.994, -11.295], [-3.117, 3.169, -11.279], [-0.094, 0.138, -11.201], [-0.018, 3.361, -11.182], [-7.866, 0.555, -10.503], [-4.567, 0.551, -10.447], [-7.85, 2.486, -10.49], [-4.676, 2.486, -10.469], [-11.111, 0.684, -10.365], [-11.06, 2.596, -10.394], [-1.617, 0.644, -10.31], [-1.555, 2.583, -10.353], [-7.867, 5.1, -8.709], [-7.86, 3.199, -8.706], [-4.712, 5.085, -8.645], [-4.743, 3.188, -8.666], [-11.0, 5.142, -8.611], [-10.975, 3.25, -8.601], [-1.583, 5.118, -8.535], [-1.581, 3.231, -8.541], [-6.296, 0.57, -7.753], [-9.41, 0.592, -7.726], [-3.174, 0.581, -7.681], [-6.302, 2.53, -7.743], [-12.573, 0.605, -7.679], [-9.411, 2.548, -7.726], [-3.17, 2.539, -7.705], [-12.566, 2.564, -7.694], [-6.294, 0.008, -5.923], [-6.295, 3.206, -5.925], [-3.153, 0.007, -5.885], [-3.154, 3.212, -5.893], [-12.578, 0.014, -5.884], [-12.576, 3.221, -5.883], [-9.43, 0.013, -5.912], [-9.429, 3.214, -5.91], [-7.864, 2.55, -4.994], [-7.864, 0.584, -4.994], [-4.718, 2.55, -4.994], [-4.718, 0.584, -4.994], [-1.573, 2.55, -4.994], [-1.573, 0.584, -4.994], [-11.009, 2.55, -4.994], [-11.009, 0.584, -4.994], [-4.718, 0.012, -3.178], [-4.718, 3.217, -3.178], [-1.573, 0.012, -3.178], [-1.573, 3.217, -3.178], [-11.009, 0.012, -3.178], [-11.009, 3.217, -3.178], [-7.864, 0.012, -3.178], [-7.864, 3.217, -3.178], [-6.291, 2.55, -2.27], [-6.291, 0.584, -2.27], [-3.145, 2.55, -2.27], [-3.145, 0.584, -2.27], [-12.582, 2.55, -2.27], [-12.582, 0.584, -2.27], [-9.436, 2.55, -2.27], [-9.436, 0.584, -2.27], [-3.145, 0.012, -0.454], [-3.145, 3.217, -0.454], [-12.582, 0.012, -0.454], [-12.582, 3.217, -0.454], [-9.436, 0.012, -0.454], [-9.436, 3.217, -0.454], [-6.291, 0.012, -0.454], [-6.291, 3.217, -0.454], [-4.718, 2.55, 0.454], [-4.718, 0.584, 0.454], [-1.573, 2.55, 0.454], [-1.573, 0.584, 0.454], [-11.009, 2.55, 0.454], [-11.009, 0.584, 0.454], [-7.864, 2.55, 0.454], [-7.864, 0.584, 0.454], [-1.573, 0.012, 2.27], [-1.573, 3.217, 2.27], [-11.009, 0.012, 2.27], [-11.009, 3.217, 2.27], [-7.864, 0.012, 2.27], [-7.864, 3.217, 2.27], [-4.718, 0.012, 2.27], [-4.718, 3.217, 2.27], [-3.145, 2.55, 3.178], [-3.145, 0.584, 3.178], [-12.582, 2.55, 3.178], [-12.582, 0.584, 3.178], [-9.436, 2.55, 3.178], [-9.436, 0.584, 3.178], [-6.291, 2.55, 3.178], [-6.291, 0.584, 3.178], [-12.582, 0.012, 4.994], [-12.582, 3.217, 4.994], [-9.436, 0.012, 4.994], [-9.436, 3.217, 4.994], [-6.291, 0.012, 4.994], [-6.291, 3.217, 4.994], [-3.145, 0.012, 4.994], [-3.145, 3.217, 4.994], [-1.576, 2.554, 5.917], [-1.568, 0.587, 5.919], [-11.009, 2.549, 5.887], [-11.012, 0.589, 5.896], [-7.862, 2.548, 5.889], [-7.87, 0.589, 5.885], [-4.716, 2.553, 5.91], [-4.714, 0.59, 5.894], [-7.864, 5.107, 7.691], [-11.013, 5.104, 7.699], [-4.712, 5.118, 7.713], [-7.871, 3.217, 7.693], [-1.578, 5.113, 7.746], [-11.012, 3.214, 7.702], [-4.707, 3.221, 7.727], [-1.572, 3.214, 7.752], [-6.303, 0.6, 8.553], [-9.429, 2.546, 8.59], [-12.566, 2.551, 8.618], [-9.454, 0.589, 8.598], [-6.297, 2.551, 8.62], [-3.144, 0.591, 8.64], [-3.159, 2.549, 8.675], [-12.557, 0.592, 8.649], [-6.311, 5.137, 10.37], [-9.394, 5.097, 10.386], [-6.356, 3.254, 10.395], [-9.44, 3.209, 10.401], [-12.524, 5.114, 10.453], [-3.226, 5.143, 10.487], [-12.494, 3.221, 10.469], [-3.13, 3.236, 10.509], [-1.483, 2.555, 11.342], [-4.795, 0.732, 11.245], [-7.861, 0.555, 11.268], [-1.556, 0.556, 11.266], [-10.908, 2.504, 11.35], [-7.89, 2.54, 11.406], [-4.805, 2.721, 11.402], [-10.968, 0.52, 11.524], [-1.552, 0.394, 12.783], [-11.278, 1.356, 13.176], [-6.045, 0.95, 13.349], [-9.049, 4.981, 13.348], [-8.204, 2.581, 13.495], [-5.216, 3.53, 13.51], [-2.617, 4.831, 13.484], [-12.259, 3.771, 13.542], [-2.965, 2.283, 13.718], [-0.372, 1.274, 13.791], [-9.913, 2.418, 13.966], [-3.925, 4.711, 14.135], [-6.854, 3.542, 14.16], [-0.867, 2.167, 15.419], [-10.4, 3.384, 15.446], [-4.273, 0.706, 15.508], [-7.257, 4.626, 15.535], [-11.199, 0.8, 15.813], [-1.815, 4.637, 15.83], [-8.114, 2.0, 15.933], [-5.002, 3.218, 16.031], [-8.973, 4.545, 16.279], [-12.107, 3.302, 16.229], [-2.618, 2.066, 16.28], [-5.872, 0.662, 16.327], [-6.254, 1.68, 17.844], [-3.0, 3.034, 17.824], [-9.384, 0.436, 17.802], [-12.482, 4.282, 17.769], [-3.922, 0.433, 18.191], [-0.747, 1.684, 18.164], [-7.089, 4.211, 18.226], [-10.215, 2.951, 18.197], [-4.751, 2.937, 18.656], [-1.636, 4.194, 18.552], [-7.929, 1.632, 18.634], [-11.073, 0.356, 18.572], [-5.15, 3.938, 20.164], [-2.015, 0.098, 20.063], [-8.316, 2.643, 20.188], [-11.466, 1.355, 20.127], [-2.864, 2.614, 20.525], [-12.296, 3.882, 20.51], [-6.044, 1.365, 20.519], [-9.171, 5.172, 20.536], [-3.771, 5.099, 20.892], [-0.558, 1.272, 20.904], [-6.872, 3.844, 20.962], [-9.986, 2.575, 20.948]]}}], "notes_on_the_results": {"notes": ["the search could add or remove atoms at the chemical potentials given, as if from a reservoir, and the interface energy includes what that gained; had the two crystals been their only source, with pure elements left over or the alloy's proportions shifted, the same cells would give 1.49 J/m², or less if those elements reacted in turn"]}, "run_times": ["structure search with the learned potential PET-MAD, 4 runs (211 to 216 atoms): 840 to 1,277 s each on 16 vCPUs (AMD EPYC).", "r²SCAN relaxation in our DFT code, 3 runs (211 to 214 atoms): 2,475 to 3,436 s each on 16 vCPUs (AMD EPYC).", "r²SCAN single point in our DFT code, 3 runs (211 to 214 atoms): 833 to 1,295 s each on 16 vCPUs (AMD EPYC, Intel Xeon)."]}